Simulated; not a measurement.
{"formula": "CaV2O6·4H2O", "space_group": "P-1", "property": "spin–orbit splittings at the band edges", "method": {"name": "r²SCAN with spin–orbit coupling", "program": "dft", "known_error": "In our tests on 11 semiconductors with no atom heavier than tellurium, r²SCAN's split-off energies were typically 5% under the measured ones (in Carrier and Wei, arXiv:cond-mat/0403409), while its gaps are usually too narrow, and its spin splittings have had only one test against measurement (Sakano et al., arXiv:1205.3005)."}, "notes": ["The bands, and so the gap, were made self-consistent with spin–orbit coupling, with no atom moved.", "The crystal has an inversion, which with time reversal keeps every level twofold, so no band's spins are split.", "Coordinates of k are in the reciprocal axes of the conventional cell.", "The remaining notes are on the crystal's structure and ground state.", "In our tests on thirteen oxides of pentavalent V, the gap in r²SCAN was from 13% narrower than the measured one to 30% wider, and more often wider."], "values": {"r²SCAN_gap_without_the_coupling_eV": 3.35, "r²SCAN_gap_with_the_coupling_eV": 3.35, "valence_top_at": "zone-boundary point k = (0.5, 0.5, 0)", "conduction_bottom_at": "near k = (−0.12, 0.33, 0.17)", "valence_spin_splitting_meV": 0, "valence_spin_splitting_coefficient_α_eV_Å": 0, "conduction_spin_splitting_meV": 0, "conduction_spin_splitting_coefficient_α_eV_Å": 0}, "structure": {"cell": {"a": 6.855, "b": 8.402, "c": 8.684, "alpha": 66.19, "beta": 78.64, "gamma": 65.87}, "sites": [["Ca", "2i", 0.1518, 0.3388, 0.3493], ["V", "2i", 0.1054, 0.1191, 0.8309], ["V", "2i", 0.3629, 0.9376, 0.1694], ["O", "2i", 0.0162, 0.6646, 0.1822], ["O", "2i", 0.0791, 1.0059, 0.1156], ["O", "2i", 0.1197, 0.6834, 0.779], ["O", "2i", 0.182, 0.1259, 0.636], ["O", "2i", 0.2122, 0.5152, 0.5085], ["O", "2i", 0.3065, 0.0297, 0.316], ["O", "2i", 0.2992, 0.3821, 0.064], ["O", "2i", 0.3772, 0.0133, 0.9164], ["O", "2i", 0.4513, 0.71, 0.264], ["O", "2i", 0.4586, 0.7857, 0.6159], ["H", "2i", 0.0483, 0.7883, 0.8183], ["H", "2i", 0.2479, 0.7048, 0.7152], ["H", "2i", 0.2295, 0.4909, 0.9664], ["H", "2i", 0.2832, 0.5941, 0.4219], ["H", "2i", 0.3185, 0.4325, 0.5949], ["H", "2i", 0.4324, 0.3129, 0.0199], ["H", "2i", 0.4174, 0.8507, 0.4973], ["H", "2i", 0.3967, 0.8939, 0.6514]], "relaxed_in": "r²SCAN", "starting_structure": "a measured one from the Crystallography Open Database"}, "ground_state": {"method": "r²SCAN", "program": "dft", "energy_above_hull_meV_per_atom": 4, "magnetic_order": "none"}, "notes_on_the_results": {"notes": ["Without the coupling, neither edge is a threefold level that lies clear of the other bands, so no split-off energy is given."]}, "run_times": {"this_property": ["r²SCAN+SOC single point with band energies (42 atoms, 36 k-points, with a search for the band edges over many further k-points): 35 s on 16 vCPUs (AMD EPYC)."]}}